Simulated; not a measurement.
{"formula": "CaB2N2H10", "space_group": "C2", "property": "relaxed structure and formation energy", "method": {"name": "r²SCAN+rVV10", "program": "dft", "known_error": "On layered crystals in our tests, it missed measured formation enthalpies by 0.08 eV per atom and volumes by 1.9% on average. Its competing phases and elements may have used one too. Put on one zero, their energies agreed within 0.13 meV per atom in nine of ten, but about one magnetic run in fifty ended in another state."}, "notes": ["A learned potential took the relaxation's first steps, and DFT finished it. No distortion of lower symmetry was looked for, except any that an order of spins or orbitals brings, so the crystal may be unstable against one.", "The hull is built from a list of measured and predicted phases of these elements, in the same method. Most of those were relaxed by a learned potential and then loosely by DFT, which in a few left the potential's cell as it was.", "The formation energy leaves out zero-point energy, which matters with so much hydrogen, and in our tests those of compounds rich in N–H bonds lay 0.06 to 0.19 eV per atom below their measured enthalpies.", "A label such as H1 counts that element's sites, in the structure's order.", "The formation energy is relative to fcc Ca, α-rhombohedral B, N₂ molecules and H₂ molecules.", "Our list of phases has no other structure of this formula, so none was compared.", "The gap in r²SCAN+rVV10 is typically 20 to 30% too narrow, by our tests."], "values": {"formation_energy_eV_per_atom": -0.497, "energy_above_hull_meV_per_atom": 37, "cohesive_energy_eV_per_atom": 3.68, "band_gap_eV": 4.16, "gap_is_direct": false, "least_direct_gap_eV": 4.77, "density_g_per_cm3": 1.38, "volume_Å3_per_atom": 7.98, "magnetic_order": "none", "dimensions_of_bonding": 2, "is_polar": true, "nearest_neighbours_Å": {"N–H": 1.02, "B–H": 1.22, "Ca–H": 2.28}, "neighbours": {"Ca": "8 H at 2.28 to 2.63 Å and 2 N at 2.46 Å (N–Ca–N 161°)", "B": "3 H (1 at 1.22, 1 at 1.24 and 1 at 1.25 Å) and 1 N at 1.54 Å", "N": "2 H at 1.02 Å (104° apart), 1 B at 1.54 Å and 1 Ca at 2.46 Å", "H1 and H3": "1 B at 1.22 to 1.24 Å and 1 Ca at 2.28 to 2.44 Å", "H2": "1 N at 1.02 Å, facing 1 N at 3.10 Å (N–H···N 127°, beyond van der Waals contact)", "H4": "1 B at 1.25 Å and 2 Ca at 2.35 and 2.63 Å", "H5": "1 N at 1.02 Å"}, "shortest_distances_of_other_pairs_Å": {"Ca–B": 2.88}, "lowest_mixture_of_other_formulas": [{"formula": "Ca(NH3)2(BH4)2", "space_group": "Pbcn", "share_of_atoms": 0.844, "formation_energy_eV_per_atom": -0.429, "structure_is_from": "the Materials Project"}, {"formula": "BN", "space_group": "P6_3/mmc", "share_of_atoms": 0.089, "formation_energy_eV_per_atom": -1.409, "structure_is_from": "the Materials Project"}, {"formula": "CaH2", "space_group": "Pnma", "share_of_atoms": 0.067, "formation_energy_eV_per_atom": -0.697, "structure_is_from": "the Materials Project"}], "energy_above_that_mixture_meV_per_atom": 37}, "structure": {"cell": {"a": 9.037, "b": 4.201, "c": 6.316, "beta": 93.45}, "sites": [["Ca", "2a", 0, 0, 0], ["B", "4c", 0.1713, 0.5087, 0.2168], ["N", "4c", 0.1679, 0.098, 0.7147], ["H", "4c", 0.0746, 0.6628, 0.3026], ["H", "4c", 0.1356, -0.0133, 0.5767], ["H", "4c", 0.1515, 0.2281, 0.2593], ["H", "4c", 0.1474, 0.5388, 0.0211], ["H", "4c", 0.1569, 0.3338, 0.6812]], "relaxed_in": "r²SCAN+rVV10", "before_relaxation": {"source": "a calculated one from the Materials Project", "space_group": "C2", "cell": {"a": 9.06, "b": 4.473, "c": 6.354, "beta": 93.43}, "sites": [["Ca", "2a", 0, 0, 0], ["B", "4c", 0.1671, 0.5326, 0.2101], ["N", "4c", 0.1706, 0.107, 0.7204], ["H", "4c", 0.0727, 0.6856, 0.2952], ["H", "4c", 0.1382, 0.0014, 0.5823], ["H", "4c", 0.1413, 0.2719, 0.2558], ["H", "4c", 0.1446, 0.5584, 0.0152], ["H", "4c", 0.1552, 0.3289, 0.688]]}}, "notes_on_the_results": {"notes": ["The strongest bonds, judged by their lengths, form layers, and the shortest contact between those is H–H at 2.24 Å. Between atoms other than H it is B–N at 3.59 Å.", "No moments survive from a start with parallel spins.", "The band gap is indirect, from the zone-boundary point k = (1, 0, 0) to Γ. The least direct gap lies at the zone-boundary point k = (1, 0, 0). Here k is in the reciprocal axes of the conventional cell."]}, "run_times": {"relaxation_and_ground_state": ["r²SCAN+rVV10 single point (15 atoms, 72 k-points, spin-polarised): 12 s on 4 vCPUs (Intel Xeon Platinum 8488C).", "r²SCAN+rVV10 relaxation (15 atoms, 72 k-points, 11 steps): 11 s on 16 vCPUs (AMD EPYC).", "r²SCAN+rVV10 relaxation (15 atoms, 320 k-points, 2 steps): 3 s on one H100 GPU.", "r²SCAN+rVV10 single point with band energies (15 atoms, 72 k-points, bands at 154 k-points): 9 s on 16 vCPUs (AMD EPYC).", "r²SCAN+rVV10 single point with band energies (15 atoms, 72 k-points, bands at 10 k-points): 7 s on 4 vCPUs (Intel Xeon Platinum 8259CL).", "Together these used 6.6 vCPU-minutes and 3 s of an H100."]}}